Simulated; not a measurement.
{"formula": "RbNaCe2S4", "space_group": "Imma", "property": "effective masses", "method": {"name": "r²SCAN+rVV10 without spin–orbit coupling or phonons, as the bare bands' conductivity masses, averaged over each edge's carriers at 300 K", "program": "The DFT code and BoltzTraP2 26.3.1", "known_error": "We have no test on magnets or on bands as narrow as its holes', whose masses depend strongly on the functional, and whose real carriers often hop as small polarons."}, "notes": ["A carrier's mass is the harmonic mean over directions.", "The distance to the next band is the least at one k-point, among the states within 0.1 eV of the edge.", "A density-of-states mass is that of one band with both spins which would hold as many carriers.", "The moments are held in their order, which a real crystal may have lost at 300 K. Another order, even of nearly the same energy, can halve or double a heavy mass.", "Values are capped at 50 mₑ. A heavier mass is only rough, and the interpolation's noise can make it far too light.", "The remaining notes are on the crystal's structure and ground state.", "r²SCAN leaves the 4f electron of trivalent Ce at the Fermi level, which can make an insulator a metal. A partly filled 4f shell has several states in r²SCAN, and a calculation can end in one that is up to 0.1 eV per atom above the lowest.", "Beside the open 4f shell of trivalent Ce, Eu or Yb, the gap in r²SCAN+rVV10 usually opens at the 4f levels, and was 4 to 8 times too narrow in our tests on five oxides.", "r²SCAN+rVV10 can choose the wrong magnetic order, or give one to a crystal that really has none."], "caution": "Some of these results are doubtful; see the notes after them.", "structure": {"cell": {"a": 8.409, "b": 8.615, "c": 12.079}, "sites": [["Rb", "4c", 0.25, 0.25, 0.25], ["Na", "4a", 0, 0, 0], ["Ce", "4b", 0, 0, 0.5], ["Ce", "4d", 0.25, 0.25, 0.75], ["S", "8h", 0, 0.0285, 0.7387], ["S", "8i", 0.2328, 0.25, 0.5132]], "relaxed_in": "r²SCAN+rVV10", "starting_structure": "a calculated one from the Alexandria database"}, "values": {"electron_mass_mₑ": 0.99, "electron_masses_by_direction_mₑ": {"along a": 0.9, "along b": 1.1, "along c": 1.1}, "electron_density_of_states_mass_mₑ": 0.65, "effective_density_of_conduction_states_at_300_K_per_cm3": 1.3e+19, "conduction_bottom_at": "Γ", "distance_to_the_next_conduction_band_of_its_spin_eV": 0.01, "distance_to_the_conduction_bottom_of_the_other_spin_eV": 0.19, "hole_mass_mₑ": "over 50", "hole_masses_by_direction_mₑ": {"along a": 30, "along b": "over 50", "along c": "over 50"}, "hole_density_of_states_mass_mₑ": 16, "effective_density_of_valence_states_at_300_K_per_cm3": 1.5e+21, "valence_top_at": "Γ", "distance_to_the_next_valence_band_of_its_spin_eV": 0.0, "distance_to_the_valence_top_of_the_other_spin_eV": 2.2}, "ground_state": {"method": "r²SCAN+rVV10", "program": "dft", "energy_above_hull_meV_per_atom": 43, "magnetic_order": "ferromagnetic", "kind_of_order_is_decided_in_this_method": false}, "notes_on_the_results": {"notes": ["Holes, whose edge lies at Γ: 30.4 mₑ along a, 480 along b and 1100 along c, with a harmonic mean of 83. Their density-of-states mass, that of one band with both spins which would hold as many carriers as all their valleys do, is 15.6 mₑ. At the edge's own wavevector, the next band of its spin lies 0.05 eV lower. Among the states within 0.1 eV of the edge, that vertical distance falls to zero. The other spin's edge lies about 2.20 eV lower.", "The gap of these bands, 0.38 eV, is well under HSE06's, 2.48, so their edges may be other states than the real ones, or have other shapes.", "The conduction band may be cerium's 4f, which r²SCAN misplaces.", "The remaining notes are on the crystal's structure and ground state.", "The magnetic order is undecided, since the lowest states are too close to rank with confidence.", "The gap depends on the order: in r²SCAN+rVV10 and on the same k-points, another state, with opposed spins and no net moment, has a gap that is 0.07 eV wider."]}, "run_times": {"this_property": ["r²SCAN+rVV10 single point with band energies, 5 runs (16 atoms, 108 k-points, spin-polarised): from 1.8 min (bands at 59 k-points) to 5.3 min (bands at 320 k-points) on 16 vCPUs (Intel Xeon), summing to 19 min.", "BoltzTraP2, band interpolation and Boltzmann transport (16 atoms, 14 bands, 135 irreducible k-points): 4 s on 4 vCPUs (AMD EPYC).", "Together these used 5.0 vCPU-hours."]}}